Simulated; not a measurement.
{"formula": "Sr2AcPaN4", "space_group": "P2/m", "property": "Bader charges", "method": {"name": "r²SCAN, with Bader's analysis of the density", "program": "our DFT code", "known_error": "In our tests on over 100 crystals, our DFT code's and VASP's mean charges of an element differed by 0.01 e in the median, and by about 0.3 e at most, in perchlorates, where our DFT code's match a calculation with all the electrons."}, "notes": ["A Bader charge is not an oxidation state: in a salt it's usually smaller, and in an alloy it also counts how the atoms share the space.", "Our own script averages the atoms' charges, and gives any maximum of the density on a bond between two like atoms of a non-metal or metalloid to those atoms.", "The values leave out spin–orbit coupling.", "The remaining notes are on the crystal's structure and ground state.", "Few compounds of Pa have been made, so a missing competing phase is likelier than usual.", "With spin–orbit coupling a gap in r²SCAN is usually too narrow, so it needn't be nearer the real one than the gap without."], "values": {"mean_charges_e": {"Sr": 1.44, "Ac": 1.93, "Pa": 2.47, "N": -1.82}, "mean_basin_volumes_Å3": {"Sr": 18.3, "Ac": 22.4, "Pa": 17.6, "N": 17.7}}, "structure": {"cell": {"a": 6.448, "b": 3.732, "c": 6.539, "beta": 110.38}, "sites": [["Sr", "1a", 0, 0, 0], ["Sr", "1f", 0, 0.5, 0.5], ["Ac", "1e", 0.5, 0.5, 0], ["Pa", "1g", 0.5, 0, 0.5], ["N", "2m", 0.2963, 0, 0.7156], ["N", "2n", 0.2852, 0.5, 0.2797]], "relaxed_in": "r²SCAN", "starting_structure": "a calculated one from the Alexandria database"}, "ground_state": {"method": "r²SCAN", "program": "our DFT code", "energy_above_hull_meV_per_atom": 55, "magnetic_order": "none"}, "notes_on_the_results": {"notes": ["The remaining notes are on the crystal's structure and ground state.", "At its size, the gap in r²SCAN is typically 20 to 40% too narrow, by our tests, and can be under half the real one."]}, "run_times": {"this_property": ["Our DFT code, r²SCAN single point with Bader charges (8 atoms, 250 k-points): 47 s on 4 vCPUs (Intel Xeon)."]}}